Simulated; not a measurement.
{"formula": "BaMg2Ti2O7", "space_group": "Imm2", "property": "surface energy and band edges", "of": {"face": "(1 0 0)", "termination": "BaMg2Ti2O7, with BaMg2Ti2O7 at 2.00 Å beneath it as cut"}, "method": {"name": "r²SCAN on a slab, with HSE06 for the band edges that are marked so", "program": "dft", "known_error": "In our tests on ten faces, ionisation energies were on average 0.4 eV off in HSE06 and 0.8 in r²SCAN, and up to 1.1 and 1.7 too low (MgO), and seven faces' affinities 0.3 and 0.4 eV off on average, and up to 0.9 and 1.2; the surface energy is untested."}, "notes": ["The band edges are the crystal's own, and leave out the face's states in the gap.", "The cut breaks 11.6 Ba–O (2.79 to 2.97 Å), 5.8 Mg–O (2.02 Å) and 5.8 Ti–O (2.01 Å) bonds per nm², for the two new faces together.", "The slab is bare and stoichiometric. A learned potential (PET-OMat) chose its cut and starting positions, from which r²SCAN relaxed it, with its middle held. A reconstruction may have been missed.", "The remaining notes are on the crystal's structure and ground state.", "The gap in r²SCAN is typically 20 to 30% too narrow, by our tests."], "caution": "Some of these results are doubtful; see the notes after them.", "structure": {"cell": {"a": 3.991, "b": 16.661, "c": 4.143}, "sites": [["Ba", "2a", 0, 0, 0], ["Mg", "4d", 0, 0.25, 0.4732], ["Ti", "4d", 0, 0.3839, 0.0185], ["O", "2b", 0, 0.5, 0.9703], ["O", "4d", 0, 0.1206, 0.473], ["O", "4d", 0, 0.2671, 0.9686], ["O", "4d", 0, 0.3793, 0.4537]], "relaxed_in": "r²SCAN", "starting_structure": "a calculated one from the Alexandria database", "slab": {"atoms": 108, "thickness_A": 18.0, "surface_cell": {"a": 4.14, "b": 16.66, "gamma": 90.0}}}, "values": {"surface_energy_J_per_m2": 0.95, "ionisation_energy_eV": 5.05, "electron_affinity_eV": 2.36, "ionisation_energy_hse06_eV": 5.74, "electron_affinity_hse06_eV": 1.9, "gap_at_face_eV": 2.09, "filled_surface_states_above_valence_top_eV": 0.38, "empty_surface_states_below_conduction_bottom_eV": 0.22, "tensile_surface_stress_averaged_over_directions_N_per_m": 2.6, "outer_atoms_move_out_from_slab_middle_A": {"O": {"least": -0.05, "greatest": 0.1}, "Mg": 0.06, "Ti": -0.16, "Ba": 0.01}}, "ground_state": {"method": "r²SCAN", "program": "dft", "energy_above_hull_meV_per_atom": 28, "magnetic_order": "none"}, "notes_on_the_results": {"notes": ["The surface stress isn't converged with thickness: a thinner slab gives 3.2 N/m."]}, "run_times": {"this_property": ["The learned potential PET-OMat, first guess at the structure, which DFT may not use (12 atoms): 13 s on 4 vCPUs (AMD EPYC).", "The learned potential PET-OMat, screening and relaxations of candidate slabs, 4 runs (at most 128 atoms): from 79 s (1 face) to 9.5 min (14 faces) on 16 vCPUs, summing to 14 min.", "r²SCAN relaxation in a fixed cell, 12 runs (cell with vacuum): from 10 s (24 atoms, 20 k-points, 6 steps) to 66 s (72 atoms, 4 k-points, 6 steps) on 16 vCPUs, summing to 6.0 min.", "r²SCAN single point, 17 runs (cell with vacuum): from 11 s (36 atoms, 30 k-points) to 2.9 min (120 atoms, 9 k-points) on 16 vCPUs, summing to 14 min.", "r²SCAN single point, 11 runs: from 9 s (24 atoms, 12 k-points, cell with vacuum) to 66 s (48 atoms, 8 k-points, cell with vacuum) on 4 vCPUs, summing to 6.3 min.", "r²SCAN single point with band energies, 6 runs (cell with vacuum): from 30 s (36 atoms, 30 k-points, bands at 39 k-points) to 6.6 min (120 atoms, 9 k-points, bands at 20 k-points) on 16 vCPUs, summing to 17 min.", "r²SCAN single point with band energies (12 atoms, 64 k-points, bands at 1 k-point): 12 s on 4 vCPUs (Intel Xeon).", "HSE06 single point with band energies (12 atoms, 64 k-points, bands at 2 k-points): 11 s on 16 vCPUs (AMD EPYC).", "HSE06 single point, 6 runs (cell with vacuum): from 16 s (24 atoms, 12 k-points) to 3.5 min (72 atoms, 4 k-points) on 16 vCPUs, summing to 8.6 min.", "Together these used 16 vCPU-hours.", "These runs were for 7 cuts of its faces together."]}}